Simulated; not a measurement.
{"formula": "Sr5CaBi4", "space_group": "C2/m", "property": "Bader charges", "method": {"name": "r²SCAN+rVV10, with Bader's analysis of the density", "program": "our DFT code", "known_error": "In our tests on over 100 crystals, our DFT code's and VASP's mean charges of an element differed by 0.01 e in the median, and by about 0.3 e at most, in perchlorates, where our DFT code's match a calculation with all the electrons."}, "notes": ["Sites are numbered by element in the order of the structure's list, and are given only where an element's atoms differ by 0.05 e or more.", "A Bader charge is not an oxidation state: in a salt it's usually smaller, and in an alloy it also counts how the atoms share the space.", "Our own script averages the atoms' charges, and gives any maximum of the density on a bond between two like atoms of a non-metal or metalloid to those atoms.", "Electrons between the atoms, as in an electride, count as an atom's unless the density has a maximum there.", "The values leave out spin–orbit coupling.", "The remaining notes are on the crystal's structure and ground state.", "The ground state's two gaps alone don't show whether spin–orbit coupling has inverted the bands."], "caution": "The crystal's structure or ground state is in some doubt; see the notes after the results.", "values": {"mean_charges_e": {"Sr": 1.35, "Ca": 1.37, "Bi": -2.03}, "charges_of_unlike_sites_e": {"Bi1": -2.06, "Bi2": -2.0}, "mean_basin_volumes_Å3": {"Sr": 23.7, "Ca": 18.6, "Bi": 64.9}}, "structure": {"cell": {"a": 17.877, "b": 5.36, "c": 8.289, "beta": 91.76}, "sites": [["Sr", "2a", 0, 0, 0], ["Sr", "4i", 0.3382, 0, 0.9928], ["Sr", "4i", 0.3425, 0, 0.516], ["Ca", "2c", 0, 0, 0.5], ["Bi", "4i", 0.1885, 0, 0.2481], ["Bi", "4i", 0.4813, 0, 0.2562]], "relaxed_in": "r²SCAN+rVV10", "starting_structure": "a calculated one from the Alexandria database"}, "ground_state": {"method": "r²SCAN+rVV10", "program": "our DFT code", "energy_above_hull_meV_per_atom": 89, "magnetic_order": "none"}, "notes_on_the_results": {"notes": ["The remaining notes are on the crystal's structure and ground state.", "The ground state's bands, in r²SCAN+rVV10, touch or overlap only slightly, and that functional can close a real gap."]}, "run_times": {"this_property": ["Our DFT code, r²SCAN+rVV10 single point with Bader charges (10 atoms, 216 k-points): 20 s on 16 vCPUs (AMD EPYC)."]}}